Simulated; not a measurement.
{"formula": "FeCoRh4Ga2", "space_group": "P4/mmm", "property": "electric field gradients and quadrupole couplings", "method": {"name": "r²SCAN", "program": "dft", "known_error": "In our tests on 74 crystals, none a known magnet or with a U, 83 quadrupole couplings lay typically 10% from the measured ones, but small ones can be far off, and in four salts with nearly degenerate d orbitals Fe's Mössbauer splittings were mostly 1.6 to 3 times too large."}, "notes": ["The gradients are for atoms at rest. Vzz is the tensor's principal value of largest size. A coupling is the size of eQVzz/h, for the isotope's tabulated quadrupole moment Q (Stone, IAEA, INDC(NDS)-0833, 2021). A site's number counts its element's sites in the structure's order.", "The gradients are those of the magnetic state, whose order, uneven filling of the orbitals or slight distortion can give a site a gradient or an asymmetry that the structure's symmetry forbids. Where it makes a site's atoms differ, the largest is given. An NQR line leaves out the hyperfine field of that order, which would split it.", "The remaining notes are on the crystal's structure and ground state.", "r²SCAN can give a metal moments that are too large, or that the real one lacks, and can choose the wrong order."], "caution": "Some of these results are doubtful; see the notes after them.", "values": {"sites": {"Fe": {"Vzz_1e21_V_per_m2": 0.27, "asymmetry": 0.0}, "Co": {"Vzz_1e21_V_per_m2": null}, "Rh": {"Vzz_1e21_V_per_m2": 1.09, "asymmetry": 0.72}, "Ga1": {"Vzz_1e21_V_per_m2": -0.27, "asymmetry": 0.0, "Vzz_axis": "along c", "isotope": "69Ga", "quadrupole_coupling_size_MHz": 1.11, "highest_NQR_line_MHz": 0.557}, "Ga2": {"Vzz_1e21_V_per_m2": 0.3, "asymmetry": 0.0, "Vzz_axis": "along c", "isotope": "69Ga", "quadrupole_coupling_size_MHz": 1.25, "highest_NQR_line_MHz": 0.623}}}, "structure": {"cell": {"a": 4.216, "c": 5.958}, "sites": [["Fe", "1a", 0, 0, 0], ["Co", "1d", 0.5, 0.5, 0.5], ["Rh", "4i", 0, 0.5, 0.2486], ["Ga", "1b", 0, 0, 0.5], ["Ga", "1c", 0.5, 0.5, 0]], "relaxed_in": "r²SCAN", "starting_structure": "a calculated one from the Open Quantum Materials Database"}, "ground_state": {"method": "r²SCAN", "program": "dft", "energy_above_hull_meV_per_atom": 0, "magnetic_order": "ferromagnetic"}, "notes_on_the_results": {"notes": ["In 10²¹ V/m², Vzz comes out as −0.15 (asymmetry 0.00) at Co. That isn't given as a value, since it changes much with the k-points.", "By Löwdin's projections, Ga1's p orbital along the axis of Vzz holds 0.83 electrons, and the two across it 0.82 each on average; Ga2's p orbital along the axis of Vzz holds 0.82 electrons, and the two across it 0.83 each on average. These counts move charge from anions to cations, so they compare only between sites with like neighbours, and to about 0.03 electron. In our tests an imbalance of under 0.2 electron followed the gradient poorly.", "At Fe and Rh, a coarser mesh of k-points may change the gradient by up to a quarter, or by 0.04 × 10²¹ V/m² where it is small."]}, "run_times": {"this_property": ["r²SCAN single point with electric field gradients, 2 runs (8 atoms, spin-polarised): 42 s (1,694 k-points) and 66 s (3,600 k-points) on 16 vCPUs (AMD EPYC).", "r²SCAN single point (8 atoms, 810 k-points, spin-polarised): 69 s on 4 vCPUs (AMD EPYC).", "Together these used 33 vCPU-minutes."]}}